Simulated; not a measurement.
{"formula": "Hf3Ge2P", "space_group": "Immm", "property": "optical response and colour of a metal", "method": {"name": "r²SCAN", "program": "dft", "known_error": "In our tests on 21 metals, its reflectance near 633 nm missed the measured one by 4 percentage points in the median, but by 19 to 28 in copper, TiN and AuAl₂, and in an earlier test by 38 in VN."}, "notes": ["The spectrum is that of independent particles, without local fields or spin–orbit coupling. The free electrons' damping isn't calculated, but taken as 0.1 eV. The transitions between bands are smeared by 0.1 eV, and their lifetimes, which would smooth peaks and dips, are left out.", "A reflectance is a flat surface's at normal incidence, and the colour is that of its mirror reflection in daylight. They and ε are means over polarisations. The film is free-standing and has that mean ε, and the sunlight is AM1.5G. The sphere is far smaller than the wavelength, and a value for a range is a mean over photon energy.", "The lowest plasmon is taken as the first energy at which ε₁ rises through zero with an ε₂ under 2, or under 5 if that zero is sharp. The strongest peak of energy loss can lie far higher. Over 8 eV ε₁ often grazes zero, so the plasmon can be many eV wide, and another zero could have counted. Its energy hasn't been tested against measurement."], "values": {"unscreened_plasma_energy_of_free_electrons_eV": 4.37, "least_unscreened_plasma_energy_over_polarisations_eV": 3.97, "polarisation_of_plasmon_and_onset": "along b", "lowest_plasmon_eV": 18.77, "interband_onset_eV": null, "reflectance_percent": {"450 nm": 51, "550 nm": 47, "633 nm": 46, "650 nm": 46}, "permittivity_at_633_nm": {"ε1": 9.8, "ε2": 17}, "interband_ε2": {"0.5 eV": 26, "0.75 eV": 18, "1 eV": 13, "1.25 eV": 13, "1.5 eV": 14, "2 eV": 17, "3 eV": 16, "5 eV": 13}, "colour_CIELAB": {"L*": 74, "a*": 0, "b*": -3, "C*": 3}, "sunlight_absorbed_by_an_opaque_piece_percent": 50, "daylight_through_a_10_nm_film_percent": 24, "width_of_hyperbolic_range_eV": 0.0, "absorption_of_a_small_sphere_in_water_um2_per_um3": {"400 to 700 nm": 11, "700 to 1350 nm": 6.8}, "mean_interband_ε2_from_800_to_2500_nm": 16}, "structure": {"cell": {"a": 3.78, "b": 5.351, "c": 11.367}, "sites": [["Hf", "2a", 0, 0, 0], ["Hf", "4i", 0, 0, 0.3394], ["Ge", "4j", 0.5, 0, 0.1685], ["P", "2d", 0.5, 0, 0.5]], "relaxed_in": "r²SCAN", "starting_structure": "a calculated one from the Alexandria database"}, "ground_state": {"method": "r²SCAN", "program": "dft", "energy_above_hull_meV_per_atom": 16, "magnetic_order": "none"}, "notes_on_the_results": {"notes": ["The free electrons' plasma energy is 4.37 eV (4.4 along a, 4.7 along b and 4.0 along c). The plasmon is given for light polarised along b, where the crystal conducts best. That polarisation's ε₁ first rises through zero at 1.03 eV, but with an ε₂ of 12 that is too damped to count as a plasmon. The lowest zero that is sharp, or has little loss, is the plasmon at 18.77 eV.", "Up to 8 eV, the mean ε₂ of the transitions between bands has a local peak of 21 at 2.6 eV. For light polarised along b, the ε₂ of the transitions between bands is already over 1 at 0.3 eV, the lowest energy that is looked at, so no onset is given. A clear window, in which it stays under 1 just above the plasmon, is looked for only where the plasmon lies under 5 eV.", "Between 0.5 and 5 eV, a small sphere of it in water absorbs with its most prominent peak at 1.04 eV, where its cross-section for each volume is 7.8 μm² per μm³ and ε is −1.2 + 12i for the polarisation that absorbs most. By 5 eV that cross-section has risen further, to 41. The sphere's plasmon needs ε₁ near −3.5 and a small ε₂.", "From 4.75 eV to 4.90 eV, ε₁ is negative for one polarisation and positive for another, and that is the widest of several such stretches. But to count as hyperbolic it has to be larger in size than ε₂ in both, and no such range is 0.05 eV wide. Within that stretch it comes nearest at 4.84 eV, where ε is −0.21 + 13i along a, −0.44 + 12i along b and 0.44 + 13i along c."]}, "run_times": {"this_property": ["r²SCAN single point with independent-particle optics (6 atoms, 540 k-points, 270-point k-mesh for the optics, 106 bands, k·p interpolation between the k-points): 62 s on 4 vCPUs (AMD EPYC)."]}}